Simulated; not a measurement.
{"formula": "Co3MnN4", "space_group": "I-42m", "property": "band gap", "method": {"name": "HSE06, without phonons or spin–orbit coupling", "program": "dft", "known_error": "In our tests HSE06 and r²SCAN disagreed on which magnets are half-metals, as on Co₂MnSi and Co₂FeSi, and we have no test of one spin's gap against measurement."}, "notes": ["HSE06 exaggerates a metal's splitting of the spins, and can make a half-metal of one that really has no such gap, or no moments.", "The calculation keeps the crystal's symmetry, so it could miss a gap that needs orbitals or charges to order, or atoms to pair.", "The remaining notes are on the crystal's structure and ground state.", "r²SCAN can give a metal moments that are too large, or that the real one lacks, and can choose the wrong order.", "r²SCAN puts the magnetic metals Cr, Fe and Co too low in energy beside many of their compounds, so this crystal's energy above the hull may be too high."], "caution": "The crystal's structure or ground state is in some doubt; see the notes after the results.", "structure": {"cell": {"a": 4.291, "c": 8.602}, "sites": [["Co", "2a", 0, 0, 0], ["Co", "4d", 0, 0.5, 0.25], ["Mn", "2b", 0, 0, 0.5], ["N", "8i", 0.2413, 0.2413, 0.3785]], "relaxed_in": "r²SCAN", "starting_structure": "a calculated one from the Alexandria database"}, "values": {"band_gap_eV": 0.0, "gap_of_one_spin_eV": 0.77}, "ground_state": {"method": "r²SCAN", "program": "dft", "energy_above_hull_meV_per_atom": 106, "band_gap_eV": 0.0, "magnetic_order": "ferrimagnetic"}, "notes_on_the_results": {"notes": ["It is a half-metal in HSE06: the minority spin has a gap of 0.77 eV, with the Fermi level about 0.1 eV above the gap's lower edge.", "In r²SCAN it isn't a half-metal.", "The remaining notes are on the crystal's structure and ground state.", "Against the structure on which the magnetic orders were first compared, the lowest one's relaxation strains the crystal by up to 1.2%."]}, "run_times": {"this_property": ["HSE06 single point with band energies, 2 runs (8 atoms, 245 k-points, bands at 10 k-points, spin-polarised): 51 to 56 s each on 16 vCPUs (AMD EPYC).", "PBEsol+U single point, 4 runs (8 atoms, 32 k-points, spin-polarised): 6 to 7 s each on 4 vCPUs (AMD EPYC), summing to 25 s.", "PBEsol+U search for the lowest filling of the orbitals (8 atoms, 32 k-points, spin-polarised, light settings): 9 s on 4 vCPUs (AMD EPYC).", "Together these used 31 vCPU-minutes."]}}